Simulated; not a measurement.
{"formula": "Hf2Pd2In", "space_group": "P4/mbm", "property": "Bader charges", "method": {"name": "r²SCAN, with Bader's analysis of the density", "program": "our DFT code", "known_error": "In our tests on over 100 crystals, our DFT code's and VASP's mean charges of an element differed by 0.01 e in the median, and by about 0.3 e at most, in perchlorates, where our DFT code's match a calculation with all the electrons."}, "notes": ["A Bader charge is not an oxidation state: in a salt it's usually smaller, and in an alloy it also counts how the atoms share the space.", "Our own script averages the atoms' charges, and gives any maximum of the density on a bond between two like atoms of a non-metal or metalloid to those atoms.", "Electrons between the atoms, as in an electride, count as an atom's unless the density has a maximum there.", "The values leave out spin–orbit coupling.", "The remaining notes are on the crystal's structure and ground state.", "A real form can lie above another if it is made at high pressure or temperature. DFT can also misrank two forms, as r²SCAN puts rutile above anatase, and hcp Co above bcc."], "values": {"mean_charges_e": {"Hf": 1.68, "Pd": -1.55, "In": -0.26}, "mean_basin_volumes_Å3": {"Hf": 14.3, "Pd": 21.7, "In": 22.6}}, "structure": {"cell": {"a": 7.501, "c": 3.365}, "sites": [["Hf", "4g", 0.1667, 0.6667, 0], ["Pd", "4h", 0.3704, 0.8704, 0.5], ["In", "2b", 0, 0, 0.5]], "relaxed_in": "r²SCAN", "starting_structure": "a calculated one from the Materials Project"}, "ground_state": {"method": "r²SCAN", "program": "our DFT code", "energy_above_hull_meV_per_atom": 10, "magnetic_order": "none"}, "notes_on_the_results": {"notes": ["The remaining notes are on the crystal's structure and ground state.", "The crystal lies 10 meV per atom above another structure of this formula, one from the Materials Project in space group P4_2/mnm."]}, "run_times": {"this_property": ["Our DFT code, r²SCAN single point with Bader charges (10 atoms, 450 k-points): 22 s on 4 vCPUs (AMD EPYC)."]}}